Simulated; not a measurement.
{"property": "core-level binding energies and their shifts (XPS)", "surface": "bare Cu(100)", "species": "Sn(NMe2)4 (tetrakis(dimethylamido)tin), after a reaction on the surface. It is split into C6H18N3Sn (bonded to the surface's Cu) and C2H6N (bonded to the surface's Cu). Within the adsorbate 1 Sn–N bond opened.", "structure_from": "r²SCAN+rVV10 in our DFT code relaxed it, after a search with a learned potential. That search was for the whole adsorbate and met this product on the way, so other products may lie lower, and the barrier to it wasn't calculated. In that functional it lies at -3.59 eV from the clean slab and the free adsorbate.", "series": ["Core levels of the products of the adsorption of the compounds M(NMe2)4 on bare Cu(100), changing the central atom M"], "slab": "The slab was cut from the bulk crystal, with 4 atomic layers. The lowest 2 are held at the bulk's places. Here its cell has 64 Cu, Sn, 8 C, 4 N and 24 H in all, on 1.01 nm², which makes 0.99 of the added species per nm².", "definition": "A binding energy is the energy that takes one electron out of that atom's core shell, with the other electrons relaxed and the nuclei held, as in the main line of an X-ray photoelectron spectrum (XPS). It counts from the Fermi level. For a shift from a gas, the clean face's work function is added. A shift is this line less the other, so that a positive one is a higher binding energy. Its initial-state part is the change in the depth of the shell's Kohn–Sham level without a hole, and its final-state part is the rest, which is negative where the hole is better screened. Satellites, multiplets and vibrations are left out.", "method": "Plane-wave PAW DFT in VASP 6.6.1, in r²SCAN, RPBE and PBEsol, all on that one structure, with a cutoff of 450 eV, real-space projectors, Gaussian smearing of 0.15 eV, a shifted 4×4 mesh, and the Coulomb kernel cut off across the vacuum. The PAW files are Cu, Sn_d, C, N_GW and H. Each energy is the difference of two self-consistent total energies, with and without the hole (ΔSCF). The hole is spherical and has no spin, and the rest of the core is frozen. The runs have no spin. The electron goes to the Fermi level. Our own classical correction, for a charge and its mirror image with the calculated dipole, takes out the repulsion of the hole's periodic images. Charges are Bader's, from critic2, and count the hole's own. They're only a rough guide to a shift, since a hole makes its atom's basin swell, and the border between two atoms of one element moves easily. So a species' gain of Bader electrons overstates what the hole draws from the slab, most of all where its atom is bonded to the surface. A bond here is a distance within about 0.4 Å of the sum of two covalent radii.", "scale": "The calculation gives only differences, so each functional is made to match one measured line of each element, which no shift depends on: Sn 3d5/2 at 484.9 eV from the Fermi level in white tin (as given by the X-Ray Data Booklet); N 1s at 405.52 eV in NH3 gas (as given by Jana and Herbert, 2023); C 1s at 290.84 eV in CH4 gas (as given by Wang and Chong, 2025); Cu 2p3/2 at 932.7 eV from the Fermi level in copper (as given by the X-Ray Data Booklet).", "known_errors": "Our lab check was on faces of metals, clean and with atoms or small molecules. r²SCAN missed 19 measured shifts of the substrate's own top atoms by 0.07 eV on average, or 20% of their mean size (RPBE by 0.06 eV and PBEsol by 0.06 eV), and by 0.1 at most, and had the right sign in 15 of the 15 of 0.2 eV or more. It missed 34 binding energies by 0.20 eV on average, or 0.05% (RPBE by 0.26 eV and PBEsol by 0.27 eV), and by 0.7 at most. In a change of those from one species or surface to another it missed by 0.29 eV, or 23% of the changes' mean size. That met our own marks. It had no case like this one, with such a species on this sort of substrate, so these values' errors may be larger. The scale of Sn is set in a metallic crystal, and carries over to other materials less well. On such scales r²SCAN's binding energies of gases were off from measurements by -0.1 to +0.1 eV for Sn, -1.2 to -0.3 eV for Ti, -1.1 to -0.3 eV for Cr, +0.3 to +0.4 eV for Fe and +0.2 to +0.9 eV for Co (at most 0.3%), and no other element was tested. A distance between such a line and another element's has that error too, and shifts between like compounds should be surer. On the molecules by which we chose the PAW files, r²SCAN's shifts differed on average from those of all-electron PySCF, whose whole core relaxes, by 0.03 eV for Sn (1%; 5 molecules; 0.17 eV in the final-state part alone), 0.04 eV for N (1%; 8 molecules; 0.02 eV in the final-state part alone), 0.05 eV for C (1%; 10 molecules; 0.03 eV in the final-state part alone) and 0.09 eV for Cu (16%; 3 molecules; 0.10 eV in the final-state part alone). In tests on Al, Cu or Ru, a line moved by 0.02 eV on average and 0.07 at most with the holes twice as far apart, at the same coverage (6 holes, in PBEsol); by 0.01 eV on average and 0.02 at most with a finer k-mesh (6 holes, in PBEsol); by 0.04 eV on average and 0.14 at most with a cutoff of 600 eV and exact projectors (6 holes, in r²SCAN). At the top of a tall species the holes' distance moved one by 0.11 eV. No thicker slab of a metal was tested. No shift of a surface species from a free molecule was checked against measurements, and such a one also has the error of the face's vacuum level. The lines are for this coverage, and include the field of the species in the other cells. In three PBEsol tests outside metals, a quarter of the coverage moved a line by 0.14 to 0.37 eV, or 14 to 27% of the species' change to the vacuum level. A line also depends on its structure: bonds 0.02 Å shorter moved one molecule's Hf 4f by 0.22 eV.", "substrate": {"about": "Its own lines are of a hole in a supercell of 64 atoms of the bulk crystal, at the slab's calculated lattice. The scales' crystals have lattices of their own, so even a pure metal's line can differ a little from the one that sets its scale.", "binding_energy_eV": {"Cu 2p3/2": {"r²SCAN": 932.8, "RPBE": 932.81, "PBEsol": 932.81}}, "clean_face's_work_function_eV": {"r²SCAN": 4.59, "RPBE": 4.37, "PBEsol": 4.68}, "work_function_with_the_species_in_r²SCAN_eV": 3.87}, "lines": [{"line": "Sn 3d5/2", "atom": "Sn1", "which_is": "Sn in C6H18N3Sn, bonded to 3 N, and to 2 Cu of the surface", "atoms_like_it_with_itself": 1, "bond_lengths_ang": {"N": [2.06, 2.1, 2.2], "surface Cu": [2.61, 2.66]}, "height_over_the_clean_face's_outermost_heavy_atom_ang": 2.2, "binding_energy_eV": {"r²SCAN": 485.44, "RPBE": 485.39, "PBEsol": 485.32}, "shifts": [{"from": "free Sn(NMe2)4's Sn bonded to 4 N", "eV": {"r²SCAN": -1.45, "RPBE": -1.56, "PBEsol": -1.32}, "initial-state_part_in_r²SCAN_eV": 0.87, "final-state_part_in_r²SCAN_eV": -2.32}], "in_r²SCAN": {"bader_charge_without_and_with_the_hole_e": [1.41, 1.49], "species'_gain_of_bader_electrons_with_the_hole": 0.84, "correction_for_the_hole's_images_already_included_eV": -0.01}}, {"line": "N 1s", "atom": "N2", "which_is": "N in C2H6N, bonded to 2 C, and to 2 Cu of the surface", "atoms_like_it_with_itself": 1, "bond_lengths_ang": {"C": [1.46, 1.46], "surface Cu": [1.99, 2.0]}, "height_over_the_clean_face's_outermost_heavy_atom_ang": 1.7, "binding_energy_eV": {"r²SCAN": 397.67, "RPBE": 397.74, "PBEsol": 397.9}, "shifts": [{"from": "free Sn(NMe2)4's N bonded to 2 C and Sn", "eV": {"r²SCAN": -1.13, "RPBE": -1.21, "PBEsol": -0.96}, "initial-state_part_in_r²SCAN_eV": 1.35, "final-state_part_in_r²SCAN_eV": -2.48}], "in_r²SCAN": {"bader_charge_without_and_with_the_hole_e": [-1.15, -1.15], "species'_gain_of_bader_electrons_with_the_hole": 0.67, "correction_for_the_hole's_images_already_included_eV": -0.01}}, {"line": "C 1s", "atom": "C3", "which_is": "C in C2H6N, bonded to 3 H and N", "atoms_like_it_with_itself": 2, "bond_lengths_ang": {"H": [1.1, 1.1, 1.1], "N": [1.46]}, "height_over_the_clean_face's_outermost_heavy_atom_ang": 2.6, "binding_energy_eV": {"r²SCAN": 284.81, "RPBE": 284.81, "PBEsol": 284.76}, "shifts": [{"from": "free Sn(NMe2)4's C bonded to 3 H and N", "eV": {"r²SCAN": -1.57, "RPBE": -1.71, "PBEsol": -1.5}, "initial-state_part_in_r²SCAN_eV": 0.7, "final-state_part_in_r²SCAN_eV": -2.27}], "in_r²SCAN": {"bader_charge_without_and_with_the_hole_e": [0.34, -0.78], "species'_gain_of_bader_electrons_with_the_hole": 0.59, "range_of_the_like_atoms'_initial-state_shifts_from_this_one_eV": [0.0, 0.28], "correction_for_the_hole's_images_already_included_eV": -0.03}}, {"line": "N 1s", "atom": "N4", "which_is": "N in C6H18N3Sn, bonded to 2 C and Sn, and to Cu of the surface", "atoms_like_it_with_itself": 1, "bond_lengths_ang": {"C": [1.46, 1.47], "Sn": [2.2], "surface Cu": [2.04]}, "height_over_the_clean_face's_outermost_heavy_atom_ang": 2.2, "binding_energy_eV": {"r²SCAN": 398.02, "RPBE": 398.06, "PBEsol": 398.19}, "shifts": [{"from": "free Sn(NMe2)4's N bonded to 2 C and Sn", "eV": {"r²SCAN": -0.77, "RPBE": -0.88, "PBEsol": -0.67}, "initial-state_part_in_r²SCAN_eV": 1.49, "final-state_part_in_r²SCAN_eV": -2.26}], "in_r²SCAN": {"bader_charge_without_and_with_the_hole_e": [-1.22, -1.18], "species'_gain_of_bader_electrons_with_the_hole": 0.65, "correction_for_the_hole's_images_already_included_eV": -0.02}}, {"line": "N 1s", "atom": "N5", "which_is": "N in C6H18N3Sn, bonded to 2 C and Sn", "atoms_like_it_with_itself": 2, "bond_lengths_ang": {"C": [1.44, 1.45], "Sn": [2.06]}, "height_over_the_clean_face's_outermost_heavy_atom_ang": 3.7, "binding_energy_eV": {"r²SCAN": 397.54, "RPBE": 397.58, "PBEsol": 397.71}, "shifts": [{"from": "free Sn(NMe2)4's N bonded to 2 C and Sn", "eV": {"r²SCAN": -1.25, "RPBE": -1.37, "PBEsol": -1.15}, "initial-state_part_in_r²SCAN_eV": 0.54, "final-state_part_in_r²SCAN_eV": -1.79}], "in_r²SCAN": {"bader_charge_without_and_with_the_hole_e": [-1.28, -1.19], "species'_gain_of_bader_electrons_with_the_hole": 0.68, "range_of_the_like_atoms'_initial-state_shifts_from_this_one_eV": [0.0, 0.33], "correction_for_the_hole's_images_already_included_eV": -0.1}}, {"line": "C 1s", "atom": "C6", "which_is": "C in C6H18N3Sn, bonded to 3 H and N", "atoms_like_it_with_itself": 6, "bond_lengths_ang": {"H": [1.09, 1.1, 1.11], "N": [1.45]}, "height_over_the_clean_face's_outermost_heavy_atom_ang": 3.8, "binding_energy_eV": {"r²SCAN": 285.36, "RPBE": 285.37, "PBEsol": 285.31}, "shifts": [{"from": "free Sn(NMe2)4's C bonded to 3 H and N", "eV": {"r²SCAN": -1.02, "RPBE": -1.14, "PBEsol": -0.96}, "initial-state_part_in_r²SCAN_eV": 0.76, "final-state_part_in_r²SCAN_eV": -1.78}], "in_r²SCAN": {"bader_charge_without_and_with_the_hole_e": [0.38, -0.75], "species'_gain_of_bader_electrons_with_the_hole": 0.6, "range_of_the_like_atoms'_initial-state_shifts_from_this_one_eV": [-0.18, 0.23], "correction_for_the_hole's_images_already_included_eV": -0.09}}, {"line": "Cu 2p3/2", "atom": "Cu7", "which_is": "surface Cu bonded to 8 Cu, and to Sn of the species", "atoms_like_it_with_itself": 2, "bond_lengths_ang": {"Cu": "2.46 to 2.61", "species Sn": [2.66]}, "height_over_the_clean_face's_outermost_heavy_atom_ang": 0.0, "binding_energy_eV": {"r²SCAN": 932.78, "RPBE": 932.78, "PBEsol": 932.76}, "shifts": [{"from": "the substrate's own line", "eV": {"r²SCAN": -0.02, "RPBE": -0.03, "PBEsol": -0.05}, "initial-state_part_in_r²SCAN_eV": -0.2, "final-state_part_in_r²SCAN_eV": 0.18}], "in_r²SCAN": {"bader_charge_without_and_with_the_hole_e": [-0.06, 0.42], "range_of_the_like_atoms'_initial-state_shifts_from_this_one_eV": [0.0, 0.1], "correction_for_the_hole's_images_already_included_eV": 0.0}}, {"line": "Cu 2p3/2", "atom": "Cu8", "which_is": "surface Cu bonded to 8 Cu, and to N of the species", "atoms_like_it_with_itself": 3, "bond_lengths_ang": {"Cu": "2.52 to 2.64", "species N": [2.04]}, "height_over_the_clean_face's_outermost_heavy_atom_ang": 0.2, "binding_energy_eV": {"r²SCAN": 932.4, "RPBE": 932.42, "PBEsol": 932.42}, "shifts": [{"from": "the substrate's own line", "eV": {"r²SCAN": -0.4, "RPBE": -0.39, "PBEsol": -0.39}, "initial-state_part_in_r²SCAN_eV": -0.37, "final-state_part_in_r²SCAN_eV": -0.03}], "in_r²SCAN": {"bader_charge_without_and_with_the_hole_e": [0.19, 0.69], "correction_for_the_hole's_images_already_included_eV": 0.0}}], "agreement_of_the_functionals": {"shifts_whose_sign_they_agree_on": 7, "shifts_whose_sign_they_disagree_on": 0, "other_shifts_within_0.1_eV_of_zero_in_one_or_more": 1, "their_mean_span": "0.17 eV, or 18% of the shifts' mean size"}, "clean_face's_top_atoms'_binding_energies_in_r²SCAN_eV": ["Cu bonded to 8 Cu, 0.0 Å deep: 932.43", "Cu bonded to 12 Cu, 1.7 Å deep: 932.76"], "structure": {"about": "In Å, with z along the outward normal. The atoms with lines are numbered, and the rest of the species and the slab's nearest atoms follow.", "cell_ang": [[10.07, 0.0, 0.0], [0.0, 10.07, 0.0], [0.0, 0.0, 22.0]], "atoms": ["Sn1 0.00 0.00 0.00", "N2 1.41 -4.38 -0.56", "C3 0.31 -4.14 0.37", "N4 -1.35 1.74 -0.02", "N5 -0.87 -1.11 1.49", "C6 2.44 -0.52 1.59", "Cu7 -1.25 -0.70 -2.25", "Cu8 -1.31 1.91 -2.06", "C -0.88 2.94 0.68", "C -2.65 1.36 0.53", "H -0.71 2.74 1.74", "H -1.63 3.73 0.59", "H 0.04 3.30 0.22", "H -3.01 0.43 0.07", "H -3.39 2.15 0.33", "H -2.60 1.20 1.62", "C 2.64 -4.41 0.24", "H 2.79 -3.47 0.78", "H 3.53 -4.57 -0.40", "H 2.61 -5.23 0.98", "H 0.31 -4.87 1.19", "H 0.38 -3.14 0.83", "H -0.65 -4.21 -0.15", "C -0.79 -0.69 2.87", "C -2.00 -1.97 1.26", "H -0.61 -1.56 3.53", "H 0.02 0.02 3.01", "H -1.72 -0.22 3.22", "H -1.92 -2.91 1.84", "H -2.08 -2.25 0.20", "H -2.96 -1.50 1.54", "C 2.47 1.70 0.78", "N 1.62 0.62 1.19", "H 1.89 2.57 0.45", "H 3.15 1.43 -0.07", "H 3.12 2.01 1.61", "H 1.81 -1.35 1.91", "H 3.08 -0.24 2.43", "H 3.10 -0.87 0.77", "Cu 1.32 -3.12 -2.10", "Cu 1.26 -5.68 -2.07", "Cu -6.23 4.37 -2.28", "Cu -6.31 1.86 -2.24", "Cu -6.22 -3.13 -2.27", "Cu -2.50 -1.88 -4.00", "Cu -1.27 -3.16 -2.28", "Cu 0.04 -1.93 -3.98", "Cu 1.24 -0.63 -2.21", "Cu -2.50 0.63 -3.95", "Cu -0.03 0.64 -3.99", "Cu -1.30 4.42 -2.27", "Cu -3.78 -0.65 -2.26", "Cu -3.83 1.88 -2.26", "Cu -2.50 3.11 -3.97", "Cu 1.26 1.88 -2.27", "Cu 0.00 3.15 -3.93", "Cu -6.29 -0.64 -2.24", "Cu -3.75 -3.16 -2.27", "Cu -3.77 4.40 -2.27", "Cu -1.25 -0.64 -5.77", "Cu -7.55 5.66 -3.96"]}, "run_times": ["the ground state of a slab in VASP, in PBEsol and then RPBE and then r²SCAN (101 atoms): 2,036 s on 16 vCPUs (AMD EPYC).", "a core hole of a slab in VASP, in PBEsol and then RPBE and then r²SCAN, 8 runs (101 atoms): 2,242 to 3,124 s each on 16 vCPUs (AMD EPYC, Intel Xeon)."]}